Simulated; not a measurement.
{"formula": "Al2O3", "space_group": "C2/m", "property": "point defect", "of": {"defect": "Si on Al's site", "site": ["Al", "4i", 0.0904, 0, 0.2957]}, "method": {"name": "HSE06 supercell at one k-point, with the atoms relaxed from where r²SCAN left them after a search in PBEsol, and corrected for its size, with r²SCAN's changes of energy in a larger supercell of 190 atoms", "program": "VASP 6.6.1, with our DFT code for the band gap and the permittivities, and pydefect 0.10.1 for the correction", "known_error": "Twenty donors' levels were 0.13 eV from measured ones on average, but the eight deeper than 0.1 eV were 0.3 off and the worst 1.2; those tests had no larger supercell and no relaxation in the hybrid."}, "notes": ["Only the nearest neighbours are listed, so longer bonds may be left out. An element's sites are numbered in the order in which the structure lists them.", "The remaining notes are on the crystal's structure and ground state.", "A real form can lie above another if it is made at high pressure or temperature. DFT can also misrank two forms, as r²SCAN puts rutile above anatase, and hcp Co above bcc.", "The gap in r²SCAN is typically 20 to 30% too narrow, by our tests."], "caution": "Some of these results are doubtful; see the notes after them.", "structure": {"cell": {"a": 11.809, "b": 2.91, "c": 5.62, "beta": 104.05}, "sites": [["Al", "4i", 0.0904, 0, 0.2957], ["Al", "4i", 0.342, 0, 0.1828], ["O", "4i", 0.1606, 0, 0.6089], ["O", "4i", 0.1735, 0, 0.067], ["O", "4i", 0.4952, 0, 0.7573]], "relaxed_in": "r²SCAN", "starting_structure": "a measured one from the Crystallography Open Database"}, "values": {"host_band_gap_eV": 6.58, "stable_charges": null, "transition_levels": [{"charges": "+1/-1", "above_valence_band_eV": null, "below_conduction_band_eV": null}]}, "ground_state": {"method": "r²SCAN", "program": "our DFT code", "energy_above_hull_meV_per_atom": 21, "magnetic_order": "none"}, "notes_on_the_results": {"notes": ["Charges from +1 to −1 were calculated, in a supercell of 100 atoms whose images lie 10.2 Å apart. There, at one mean-value k-point, away from Γ, VASP relaxed 31 defect structures with PBEsol, and then, with r²SCAN, the best at each charge that the defect held. A relaxation stops, often at its first step in the second functional, once it is predicted to gain under 4 meV more in the first or 8 meV in the second, and that gain is counted. One that runs out of steps may have up to 50 meV left. The size correction (after Kumagai and Oba) uses a static permittivity of 8.0 to 8.5 by axis. Each of two sites of Al had its own search through the charges. The numbers here are for the site Al1, on which the defect costs least in r²SCAN, to within 0.05 eV, at a charge of 0.", "VASP then relaxed the perfect cell and four of the defect's structures in HSE06, on the same lattice. The perfect cell's atoms hardly moved. The valence-band top is the perfect cell's highest level, moved by r²SCAN's step from its k-point to the true top. The gap of 6.58 eV is HSE06's by our DFT code on r²SCAN's structure, plus the 0.02 eV by which relaxing widened it at the cell's k-point.", "With r²SCAN, VASP also relaxed the states that are stable or nearly so in a larger supercell, of 190 atoms whose images lie 12.9 Å apart, and corrected them likewise. That changed their energies by −0.02 eV at +1 and −0.02 eV at 0. HSE06 wasn't run in that cell, and its energies at those charges are given the same changes.", "As the Fermi level rises through the gap, the defect's charge seems to go from +1 to −1. (+1/−1) isn't settled: at a charge of 0, the study in r²SCAN, with self-interaction taken out, traps its electron, and the hybrid binds it less than that study does, and by under 0.6 eV if at all, starting from a structure from that study. Whatever that state's energy, the charges +1 and −1 cross 6.18 eV above the valence-band top and 0.40 eV below the conduction-band bottom, so the donor level is at least that deep. The charge of −1 may not be stable at all, since the state at a charge of 0 may lie lower.", "Counting from the valence-band top, the study from r²SCAN's energies, in HSE06's gap of 6.56 eV on r²SCAN's structure, has (+1/0) at 5.34 eV. That study's energy at a charge of 0 isn't plain r²SCAN's, whose self-interaction tends to spread a carrier. The trapped electron's energy is taken from its orbital, as calculated in the same structure without that carrier. Not all of that study's levels are settled.", "At a charge of +1, it has 4 O at 1.64 to 1.66 Å, where Al had 4 O at 1.75 to 1.80 Å. At a charge of −1, it has 4 O at 1.75 to 1.91 Å, where Al had 4 O at 1.75 to 1.80 Å, and lies 0.4 Å off the site.", "The defect's own relaxation in HSE06 gained 0.01 eV at +1 and 0.01 eV at −1. With self-interaction taken out, the study in r²SCAN traps an electron 1.22 eV from the conduction-band bottom, at a charge of 0. Methods can differ by half an eV or more on such a carrier, even on one structure.", "The levels on the other site are only for information, and are from r²SCAN's energies in the first supercell, counted from HSE06's valence-band top. On Al2 it costs 0.88 eV more in mid-gap, and has (+1/0) at 5.51 eV.", "These further numbers aren't settled. A state at a charge of 0 isn't counted, since a carrier is bound less than in r²SCAN with its self-interaction taken out. If it is counted, then by HSE06's own states, at +1, 0 and −1, the metastable (+1/0) lies 0.36 eV below the conduction-band bottom.", "No starting structure put a second electron into the first one's distortion, so a state with two may lie lower than any here, which would deepen its level or add one.", "HSE06 often makes so wide a gap too narrow, by a few tenths of an eV or, in the widest, by over 2 eV, so levels may lie further from one edge or both than is given, and one just inside the true gap may be missed.", "The remaining notes are on the crystal's structure and ground state.", "The crystal lies 21 meV per atom above another structure of this formula, a measured one (COD 2300448) in space group R-3c."]}, "run_times": {"this_property": ["Our DFT code, r²SCAN single point (10 atoms, 96 k-points): 4 s on 4 vCPUs (AMD EPYC 9R45).", "Our DFT code, HSE06 single point with band energies (10 atoms, 80 k-points, bands at 3 k-points): 26 s on 16 vCPUs (AMD EPYC).", "Our DFT code, r²SCAN single point with band energies (10 atoms, 200 k-points, bands at 4 k-points): 7 s on 4 vCPUs (AMD EPYC).", "Our DFT code, r²SCAN DFPT Γ-point phonons, permittivity and Born charges with their ground state (10 atoms, 96 k-points, further k-points of its own for the field's response): 26 s on 4 vCPUs (Intel Xeon 6975P-C).", "pydefect, finite-size charge corrections, 40 runs: 2 to 4 s each on 4 vCPUs, summing to 92 s.", "Its runs, timed or not, include those on the perfect crystal, and the semilocal search for the defect's structures."]}}